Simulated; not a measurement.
{"formula": "Sr2NbVO6", "space_group": "C2/m", "property": "dielectric response", "method": {"name": "r²SCAN+U (U = 1 eV on V) finite displacements for the vibrations and the Born charges, by forces and Berry phases, and HSE06 perturbation theory for the electronic permittivity, at 0 K, in its magnetic order and averaged over that order's domains", "program": "dft", "known_error": "In our tests of this method on magnetic insulators in which HSE06 gave a value, most of them with a U, the electronic permittivity was typically 5% from the measured one (12 crystals, whose mean errors reached 10%), and the static one typically 7% (15, many measured at room temperature, whose mean errors reached 21%)."}, "notes": ["Perturbation theory here doesn't take r²SCAN with spin, so the electronic permittivity is HSE06's, on the same structure.", "The indices and the reflectance, at normal incidence, hold well below the gap and above the vibrations, and the polarisability is by Clausius and Mossotti's relation. A single permittivity is a mean over directions, and the single index and the reflectance follow from the mean electronic permittivity. The principal indices are listed lowest first, and the birefringence is their spread.", "Tensors have x along a and y in the plane of a and b, and a Born tensor is that of the atom at its site's listed position, with a row for each direction of the field. An element's sites are numbered in the structure's order.", "The listed frequencies are harmonic, at Γ and transverse, with each degenerate set given once. Stability away from Γ wasn't calculated.", "The remaining notes are on the crystal's structure and ground state.", "The crystal's structure is within 0.1 Å of space group I4/m.", "In our tests on oxides, the gap in r²SCAN with a U missed measured ones by 0.5 eV on average, and was about as often too wide as too narrow.", "r²SCAN+U can choose the wrong magnetic order, or give one to a crystal that really has none."], "caution": "Some of these results are doubtful; see the notes after them.", "values": {"static_permittivity": 28.4, "electronic_permittivity": 4.97, "ionic_permittivity": 23.4, "refractive_index": 2.23, "principal_refractive_indices": [2.22, 2.222, 2.247], "birefringence": 0.026, "reflectance_below_the_gap": 0.145, "electronic_polarisability_Å3_per_formula_unit": 16.9, "static_permittivity_tensor": [[27.3, 0, 0.1], [0, 25.0, 0], [0.1, 0, 32.9]], "electronic_permittivity_tensor": [[4.94, 0, 0], [0, 4.93, 0], [0, 0, 5.05]], "born_charges_e": [{"site": "Sr", "mean": 2.55, "tensor": [[2.51, -0.1, 0.03], [0.08, 2.61, 0], [-0.03, -0.02, 2.51]]}, {"site": "Nb1", "mean": 7.55, "tensor": [[7.53, 0, 0.35], [0, 7.45, 0], [-0.57, 0, 7.66]]}, {"site": "Nb2", "mean": 7.55, "tensor": [[7.4, 0, 0.46], [0, 7.5, 0], [-0.29, 0, 7.75]]}, {"site": "V1", "mean": 4.08, "tensor": [[4.82, 0, -0.28], [0, 2.77, 0], [0.28, 0, 4.66]]}, {"site": "V2", "mean": 4.01, "tensor": [[2.76, 0, 0.23], [0, 4.74, 0], [0.06, 0, 4.53]]}, {"site": "O1", "mean": -2.62, "tensor": [[-1.74, 0, -0.02], [0, -4.44, 0], [0.01, 0, -1.68]]}, {"site": "O2", "mean": -2.86, "tensor": [[-1.64, 0, -0.01], [0, -4.99, 0], [-0.05, 0, -1.94]]}, {"site": "O3", "mean": -2.84, "tensor": [[-1.65, 0, 0.04], [0, -1.88, 0], [0.4, 0, -5.0]]}, {"site": "O4", "mean": -2.87, "tensor": [[-5.0, 0, -0.14], [0, -1.68, 0], [-0.1, 0, -1.95]]}, {"site": "O5", "mean": -2.62, "tensor": [[-4.39, 0, -0.44], [0, -1.77, 0], [-0.11, 0, -1.71]]}, {"site": "O6", "mean": -2.87, "tensor": [[-1.87, 0, 0.13], [0, -1.7, 0], [0.16, 0, -5.05]]}], "infrared_active_frequencies_cm-1": [94, 104, 105, 134, 138, 144, 153, 157, 171, 245, 256, 260, 266, 275, 279, 279, 297, 307, 307, 339, 347, 364, 365, 373, 425, 427, 494, 532, 536, 536, 561, 583, 588], "permittivity_that_each_adds": [0.02, 0.02, 0.11, 3.55, 3.08, 0.17, 0.81, 1.65, 0.01, 0.08, 0.62, 0.31, 1.29, 2.67, 1.51, 1.15, 1.05, 0.56, 0.94, 0.52, 0.4, 0.36, 0.18, 0.2, 0.01, 0.0, 0.0, 0.11, 0.22, 0.13, 0.77, 0.48, 0.47], "other_optical_frequencies_cm-1": [21, 46, 49, 105, 132, 134, 135, 140, 151, 164, 291, 293, 338, 339, 422, 430, 430, 449, 567, 607, 634, 729, 780, 803], "highest_polar_longitudinal_frequency_cm-1": 776}, "structure": {"cell": {"a": 7.921, "b": 7.999, "c": 7.852, "beta": 90.01}, "sites": [["Sr", "8j", 0.2497, 0.2498, 0.2498], ["Nb", "2a", 0, 0, 0], ["Nb", "2d", 0, 0.5, 0.5], ["V", "2b", 0, 0.5, 0], ["V", "2c", 0, 0, 0.5], ["O", "4g", 0, 0.2454, 0], ["O", "4h", 0, 0.249, 0.5], ["O", "4i", 0.0314, 0, 0.7489], ["O", "4i", 0.2508, 0, 0.0313], ["O", "4i", 0.2546, 0, 0.4675], ["O", "4i", 0.4681, 0, 0.7508]], "relaxed_in": "r²SCAN+U (U = 1 eV on V)", "starting_structure": "a calculated one from the Alexandria database"}, "ground_state": {"method": "r²SCAN+U", "program": "dft", "energy_above_hull_meV_per_atom": 0, "magnetic_order": "antiferromagnetic"}, "notes_on_the_results": {"notes": ["Of the 23.4 that the ions add to the mean permittivity, 3.55 comes from the vibration at 134 cm⁻¹ (kinetic energy 56% Sr, 26% O and 11% Nb), 3.08 from that at 138 cm⁻¹ (57% Sr, 25% O and 12% Nb) and 2.67 from that at 275 cm⁻¹ (61% O, 19% Nb and 19% V). The lowest vibration that adds 0.1 or more is at 105 cm⁻¹ (72% Sr and 24% Nb), and adds 0.11. The polar vibrations' mean frequency, weighted by what each adds and taken over inverse squares, is 193 cm⁻¹.", "The lowest optical vibration's kinetic energy is 96% O, and the highest one's 100% O.", "The lowest vibration at Γ, at 21 cm⁻¹, is too near zero to tell whether the crystal would distort.", "Where the gap without exact exchange is narrow or closed, as it is here, HSE06's electronic permittivity can be far off.", "The structure's symmetry forbids piezoelectricity.", "A comparison in PBEsol, with a U of 2.4 eV on V, on the crystal relaxed again, gave no result. One of its runs stopped before its end. That relaxation, and any run in PBEsol with phonons or Berry phases, count in this record's times, but not in its values.", "The remaining notes are on the crystal's structure and ground state.", "The crystal's relaxation began in space group P2_1/c with 20 atoms in the primitive cell, and didn't keep that symmetry."]}, "run_times": {"this_property": ["r²SCAN+U finite-difference Γ-point phonons with their ground state (40 atoms, 48 k-points, spin-polarised): 1.8 h on 16 vCPUs (Intel Xeon).", "r²SCAN+U single point with Berry-phase polarisation, 61 runs (40 atoms, 5×5×5 k-mesh, spin-polarised): 96 s to 11 min each on 16 vCPUs, summing to 5.5 h.", "HSE06 single point (40 atoms, 16 k-points, spin-polarised): 4.5 h on 16 vCPUs (Intel Xeon).", "HSE06 DFPT permittivity and Born charges with their ground state (40 atoms, 16 k-points, further k-points of its own for the field's response, spin-polarised): 18 min on 32 vCPUs (AMD EPYC).", "PBEsol+U single point, 3 runs (40 atoms, spin-polarised): from 23 s (16 k-points) to 59 s (128 k-points) on 16 vCPUs (Intel Xeon), summing to 1.9 min.", "PBEsol+U search for the lowest filling of the orbitals (40 atoms, 8 k-points, spin-polarised, light settings): 11 min on 4 vCPUs (Intel Xeon).", "PBEsol+U relaxation, 2 runs (40 atoms, spin-polarised): 26 s (90 k-points, 2 steps) and 3.3 min (36 k-points, 16 steps) on 16 vCPUs.", "PBEsol+U single point with band energies, 3 runs (40 atoms, 90 k-points, spin-polarised): from 73 s (bands at 15 k-points) to 2.3 min (bands at 36 k-points) on 16 vCPUs, summing to 5.0 min.", "PBEsol+U DFPT Γ-point phonons, permittivity and Born charges with their ground state, unfinished (40 atoms, 48 k-points, spin-polarised): 10 h on 16 vCPUs (Intel Xeon).", "Together these used 361 vCPU-hours."]}}